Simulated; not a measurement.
{"formula": "AgMgTe2", "space_group": "Amm2", "property": "electric field gradients and quadrupole couplings", "method": {"name": "r²SCAN+rVV10", "program": "dft", "known_error": "In our tests on 74 crystals, 83 quadrupole couplings of various elements lay typically 10% from the measured ones, and within 25% four times in five, though small ones can be far off."}, "notes": ["The gradients are for atoms at rest. Vzz is the tensor's principal value of largest size. A coupling is the size of eQVzz/h, for the isotope's tabulated quadrupole moment Q (Stone, IAEA, INDC(NDS)-0833, 2021). A site's number counts its element's sites in the structure's order.", "Spin–orbit coupling is left out, which can move the gradients at and beside Te. In our tests it moved some heavy elements' by next to nothing, and Bi's in Bi₂Se₃ by over half."], "caution": "Some of these results are doubtful; see the notes after them.", "values": {"sites": {"Ag": {"Vzz_1e21_V_per_m2": -3.52, "asymmetry": 0.47}, "Mg": {"Vzz_1e21_V_per_m2": 0.37, "asymmetry": 0.11, "Vzz_axis": "along c (towards a neighbouring Te)", "isotope": "25Mg", "quadrupole_coupling_size_MHz": 1.76, "highest_NQR_line_MHz": 0.527}, "Te1": {"Vzz_1e21_V_per_m2": 32.1, "asymmetry": 0.31}, "Te2": {"Vzz_1e21_V_per_m2": 36.1, "asymmetry": 0.15}}}, "structure": {"cell": {"a": 5.381, "b": 5.621, "c": 6.971}, "sites": [["Ag", "2a", 0, 0, 0], ["Mg", "2b", 0.5, 0, 0.2607], ["Te", "2a", 0, 0, 0.4156], ["Te", "2b", 0.5, 0, 0.8529]], "relaxed_in": "r²SCAN+rVV10", "starting_structure": "a calculated one from the Alexandria database"}, "ground_state": {"method": "r²SCAN+rVV10", "program": "dft", "energy_above_hull_meV_per_atom": 107, "magnetic_order": "none"}, "notes_on_the_results": {"notes": ["At Ag, Te1 and Te2, a coarser mesh of k-points may change the gradient by up to a quarter, or by 0.04 × 10²¹ V/m² where it is small."]}, "run_times": {"this_property": ["r²SCAN+rVV10 single point with electric field gradients, 2 runs (4 atoms): 11 s (3,888 k-points) and 32 s (9,600 k-points) on 16 vCPUs (AMD EPYC)."]}}